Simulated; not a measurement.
{"formula": "NbV2", "space_group": "Fd-3m", "property": "orbital make-up of the electronic states", "method": {"name": "r²SCAN, with Löwdin's projections of the states", "program": "our DFT code", "known_error": "In our tests on 61 crystals, our DFT code and VASP agreed within 0.05 eV on a centre and 1 point on a share nine times in ten, but another choice of orbitals often changes a share by 10 to 60% of itself, and typically moves a centre by 0.1 eV, or by 0.3 for an early metal's d and 0.7 for a metal's p."}, "notes": ["Our DFT code projects the states on free atoms' orbitals, made orthogonal by Löwdin's method, and our own script averages over energy, so counts and shares are approximate.", "A shell's centre is the mean energy of the middle 80% of its filled states, over all its element's atoms, and its marks are the means around their 10% and 90% points. Its count includes its share of the bonds, so a formally empty shell has one too.", "Energies are from the Fermi level, and states are counted down to −17 eV. A shell may have gaps between its marks, so its centre is a mean and needn't be a level. Weight in a distant band can pull a mark far out, and the centre too.", "Densities of states are of both spins, and are converged to about 5%, except beside narrow peaks and in dips. Those at the Fermi level are averaged over about 0.1 eV, so beside a steep edge they take in its tail.", "The rest of the states lies in shells that aren't named, such as most elements' outer s, or in no orbital, as between the atoms. Most metals' empty p shells aren't projected on, so their neighbours' counts and shares take in part of that weight."], "structure": {"origin_choice": 2, "cell": {"a": 7.127}, "sites": [["Nb", "8a", 0.125, 0.125, 0.125], ["V", "16d", 0.5, 0.5, 0.5]], "relaxed_in": "r²SCAN", "starting_structure": "a calculated one, made by putting other elements into a structure from the Materials Project or the Crystallography Open Database and relaxing it with the learned potential PET-OMat"}, "values": {"filled_shells": {"Nb 4d": {"electrons_per_atom": 4.3, "centre_eV": -1.41, "lower_mark_eV": -3.1, "upper_mark_eV": -0.3}, "V 3d": {"electrons_per_atom": 3.9, "centre_eV": -1.17, "lower_mark_eV": -2.8, "upper_mark_eV": -0.2}}, "states_at_the_fermi_level_per_eV_per_atom": 1.8, "mean_states_per_eV_per_atom_in_ranges_from_the_fermi_level": {"−1.5 to 0 eV": 1.98, "−0.3 to 0 eV": 2.08, "0 to 0.3 eV": 0.66, "0 to 1.5 eV": 0.77}, "shares_at_the_fermi_level_percent": {"V 3d": 60, "Nb 4d": 20, "the rest": 20}, "states_at_the_fermi_level_per_eV_per_atom_of_its_element": {"Nb 4d": 1.08, "V 3d": 1.61}}, "ground_state": {"method": "r²SCAN", "program": "our DFT code", "energy_above_hull_meV_per_atom": 14, "magnetic_order": "none"}, "notes_on_the_results": {"notes": ["Within 1.5 eV of the Fermi level the density of states, per eV and atom and averaged over about 0.1 eV, is highest (2.37) at −0.75 eV. It stays above half of that from −1.38 to +0.08 eV. Within 1.5 eV of the Fermi level it is lowest (0.24) at +0.30 eV.", "The remaining notes are on the crystal's structure and ground state.", "The crystal lies 14 meV per atom above another structure of this formula, one built by analogy in space group P6_3/mmc."]}, "run_times": {"this_property": ["Our DFT code, r²SCAN single point with density of states (6 atoms, 9×9×9 k-mesh, 16×16×16 k-mesh for the density of states): 13 s on 4 vCPUs (AMD EPYC)."]}}